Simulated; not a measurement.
{"property": "energy of a planar fault", "host": "CdSe", "host_structure": "zinc-blende", "fault": "antiphase boundary on (1 1 0)", "series": ["The antiphase boundary on (1 1 0) in zinc-blende crystals", "Planar faults in zinc-blende CdSe"], "definition": "The energy is the excess over the perfect crystal, for each unit of the fault's area. The two elements change places across the boundary, so that as built like atoms bond, as many of each. As it relaxed, its two sides moved 1.1 Å sideways from the ideal structure's.", "method": "r²SCAN, with plane waves and PAW, in a periodic cell of 56 atoms with no vacuum, and two boundaries in its 61 Å. The learned potential PET-MAD relaxed 4 shaken starts, and 4 in cells doubled in the plane. r²SCAN relaxed the ideal structure, the potential's lowest and a shake of the best, with the atoms and the cell's third vector free. No atom was added or removed. The plane waves faded out smoothly about a cutoff of 450 eV, with Gaussian smearing of 0.01 eV, and energies are taken to zero width. It was relaxed on 6×5×1 k-points, and its energy is on 11×8×1. The DFT code's search for lower electronic states ran on each final structure, and included magnetic ones. HSE06, PBEsol and LDA repeated it as single points on r²SCAN's structures, at 300, 300 and 300 eV. The structures were scaled by 0.992 for PBEsol and 0.980 for LDA, which brings the pure host to that functional's own volume. HSE06 took the coarser mesh, and its energies add r²SCAN's change from that to the finer one. TASK gave band edges alone. There is no spin–orbit coupling, and no vibration or temperature. Neighbours are listed out to 3.24 Å, or to 1.22 times the nearest one's distance if that is more.", "known_errors": "Boundaries of this sort haven't been checked against measurements. Cells half as long again moved 14 faults' energies by 1.2 mJ/m² (0.5%) on average, and at most by 9 (2.5%). A search with about three times the starts changed none of 19 boundaries drawn at random.", "fault_energy_mJ_per_m2": {"r2SCAN": 1442, "HSE06": 1456, "PBEsol": 1296, "LDA": 1338}, "agreement": "The methods agree on the sign. They span 160, or 12% of their mean size.", "band_edges": {"about": "These are one-electron levels of the repeated cell, with no exciton. Each shift is from the perfect crystal's edge, aligned by the atoms' potentials midway between faults, and a narrowing over the gap means that the bands overlap. r²SCAN looked for the edges at the crystal's valleys and along lines of the plane's zone, and the other functionals took its best k-points, which are in the cell's first two reciprocal vectors. A share is a level's within 4 Å of a fault's middle, where 29% of the atoms lie. A level that the fault binds weakly or repels depends on the faults' spacing. A shift away from the gap comes from the repetition, and a lone fault has none. Against 12 measured falls of an exciton's energy at stacking faults, HSE06's narrowing had a median error of 23% (0.03 eV). It was within 15% for six of seven faults in 4H-SiC and 78% too large for the (4,1) fault, and 31 to 52% too small in GaN, ZnO and GaAs. Other boundaries' levels weren't checked. Cells half as long again moved five narrowings by 0.02 eV (14%) on average, and more than doubled 3C-SiC's, which is polar.", "HSE06": {"perfect_gap_eV": 1.486, "narrowing_eV": 1.055, "last_filled_level": {"shift_eV": 0.973, "share_near_a_fault": 0.94, "k_in_the_plane": [0.5, 0.0]}, "first_empty_level": {"shift_eV": -0.081, "share_near_a_fault": 0.33, "k_in_the_plane": [0.0, 0.0]}}, "r2SCAN": {"perfect_gap_eV": 1.046, "narrowing_eV": 0.939, "last_filled_level": {"shift_eV": 0.843, "share_near_a_fault": 0.94, "k_in_the_plane": [0.5, 0.0]}, "first_empty_level": {"shift_eV": -0.096, "share_near_a_fault": 0.35, "k_in_the_plane": [0.0, 0.0]}}, "TASK": {"perfect_gap_eV": 2.027, "narrowing_eV": 1.148, "last_filled_level": {"shift_eV": 0.917, "share_near_a_fault": 0.95, "k_in_the_plane": [0.5, 0.0]}, "first_empty_level": {"shift_eV": -0.231, "share_near_a_fault": 0.52, "k_in_the_plane": [0.0, 0.0]}}, "agreement_on_the_narrowing": "The methods agree on the sign. They span 0.209, or 20% of their mean size."}, "at_the_fault_r2SCAN": {"energy_for_each_cell_of_the_plane_meV": 2394.5, "area_of_that_cell_ang2": 26.6, "on_the_coarser_mesh_mJ_per_m2": 1442, "expansion_along_the_normal_ang": 0.115, "nearest_inequivalent_atoms": [{"element": "Se", "height_ang": -5.41, "neighbours_ang": "2 Cd at 2.655, 1 Cd at 2.662, 1 Cd at 2.683", "bader_charge_e": -0.82}, {"element": "Se", "height_ang": -3.41, "neighbours_ang": "2 Cd at 2.635, 1 Cd at 2.641, 1 Cd at 2.695", "bader_charge_e": -0.82}, {"element": "Cd", "height_ang": -3.25, "neighbours_ang": "2 Se at 2.635, 1 Se at 2.683, 1 Se at 2.776", "bader_charge_e": 0.82}, {"element": "Se", "height_ang": -1.13, "neighbours_ang": "1 Se at 2.404, 1 Cd at 2.776, 2 Cd at 2.786", "bader_charge_e": -0.45}, {"element": "Cd", "height_ang": -0.95, "neighbours_ang": "1 Cd at 2.632, 1 Se at 2.695, 2 Se at 2.786", "bader_charge_e": 0.45}]}, "starts_on_the_coarser_mesh_r2SCAN": [{"start": "the ideal structure", "atoms": 56, "energy_mJ_per_m2": 654, "sideways_move_from_the_ideal_ang": 1.92, "ended": "as another structure"}, {"start": "the potential's lowest", "atoms": 56, "energy_mJ_per_m2": 1442, "sideways_move_from_the_ideal_ang": 1.09, "ended": "as the one given"}, {"start": "a shake of the best", "atoms": 56, "energy_mJ_per_m2": 1442, "sideways_move_from_the_ideal_ang": 1.1}], "perfect_crystal_r2SCAN": {"space_group": "F-43m (216)", "unstrained_cell_to_which_the_indices_refer": {"a_ang": 6.133, "b_ang": 6.133, "c_ang": 6.133, "alpha": 90.0, "beta": 90.0, "gamma": 90.0}, "bulk_modulus_at_fixed_shape_and_sites_GPa": 52, "unstrained_gap_eV": 1.05, "atoms": [{"element": "Cd", "neighbours_ang": "4 Se at 2.656", "bader_charge_e": 0.82}, {"element": "Se", "neighbours_ang": "4 Cd at 2.656", "bader_charge_e": -0.82}]}, "structure_r2SCAN": {"space_group": "Pnnm (58)", "cell_ang": [[4.337, 0.0, 0.0], [0.0, 6.133, 0.0], [0.0, 0.0, 60.946]], "atoms_ang": ["Cd 2.163 3.620 0.951", "Se -0.006 5.153 0.983", "Cd -0.006 0.550 3.158", "Se 2.163 2.083 3.119", "Cd 2.163 3.625 5.273", "Se -0.006 5.158 5.332", "Cd -0.006 0.548 7.523", "Se 2.163 2.079 7.431", "Cd 2.163 3.636 9.564", "Se -0.006 5.162 9.709", "Cd -0.006 0.613 11.874", "Se 2.163 2.101 11.712", "Cd 2.163 3.213 14.166", "Se -0.006 4.954 13.994", "Se -0.006 -0.340 16.247", "Cd 2.163 1.401 16.074", "Se 2.163 2.513 18.529", "Cd -0.006 4.001 18.367", "Se -0.006 -0.548 20.532", "Cd 2.163 0.977 20.677", "Se 2.163 2.535 22.810", "Cd -0.006 4.066 22.718", "Se -0.006 -0.544 24.909", "Cd 2.163 0.989 24.968", "Se 2.163 2.531 27.122", "Cd -0.006 4.064 27.083", "Se -0.006 -0.539 29.258", "Cd 2.163 0.994 29.290", "Se 2.163 2.527 31.455", "Cd -0.006 4.060 31.424", "Se -0.006 -0.536 33.591", "Cd 2.163 0.997 33.631", "Se 2.163 2.523 35.805", "Cd -0.006 4.055 35.745", "Se -0.006 -0.531 37.904", "Cd 2.163 0.999 37.995", "Se 2.163 2.519 40.182", "Cd -0.006 4.044 40.036", "Se -0.006 -0.554 42.185", "Cd 2.163 0.934 42.347", "Se 2.163 2.727 44.467", "Cd -0.006 4.467 44.639", "Cd -0.006 0.147 46.547", "Se 2.163 1.887 46.720", "Cd 2.163 3.680 48.840", "Se -0.006 5.168 49.002", "Cd -0.006 0.570 51.150", "Se 2.163 2.095 51.005", "Cd 2.163 3.614 53.191", "Se -0.006 5.145 53.283", "Cd -0.006 0.558 55.441", "Se 2.163 2.091 55.381", "Cd 2.163 3.617 57.555", "Se -0.006 5.150 57.595", "Cd -0.006 0.553 59.762", "Se 2.163 2.087 59.731"]}, "notes_on_the_results": {"doubts": ["This boundary is only metastable. In the neutral, unstrained crystal its r²SCAN energy exceeds that of two free faces on its plane."]}, "run_times": ["r²SCAN relaxation of the perfect crystal, in the DFT code (2 atoms): 11 s on 8 vCPUs (AMD EPYC).", "a search of a boundary's structures on the learned potential PET-MAD (56 atoms): 51 s on 16 vCPUs (Intel Xeon).", "r²SCAN relaxation of a fault, with single points of it and of the perfect crystal, in the DFT code (56 atoms): 4,562 s on 16 vCPUs (Intel Xeon).", "HSE06 single points on r²SCAN's structures, in the DFT code (56 atoms): 1,665 s on 16 vCPUs (AMD EPYC).", "PBEsol search for the perfect crystal's volume, in the DFT code (2 atoms): 5 s on 8 vCPUs (AMD EPYC).", "PBEsol single points on r²SCAN's structures, in the DFT code (56 atoms): 623 s on 16 vCPUs (Intel Xeon).", "LDA search for the perfect crystal's volume, in the DFT code (2 atoms): 4 s on 8 vCPUs (AMD EPYC).", "LDA single points on r²SCAN's structures, in the DFT code (56 atoms): 418 s on 16 vCPUs (AMD EPYC).", "TASK single points on r²SCAN's structures, in the DFT code (56 atoms): 1,061 s on 16 vCPUs (Intel Xeon)."]}